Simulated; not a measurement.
{"formula": "Ca2Al(SO4)2ClF2·4H2O", "space_group": "I4/m", "property": "electronic permittivity and Born charges", "method": {"name": "HSE06 perturbation theory, with the ions held, on the structure from r²SCAN", "program": "dft", "known_error": "In our tests of HSE06 on 19 crystals without moments, the electronic permittivity was typically 2% from the measured one, and at worst 35% too low, but no tested crystal was molecular or hydrogen-bonded."}, "notes": ["The indices and the reflectance, at normal incidence, hold well below the gap and above the vibrations, and the polarisability is by Clausius and Mossotti's relation. A single permittivity is a mean over directions, and the single index and the reflectance follow from the mean electronic permittivity. The principal indices are listed lowest first, and the birefringence is their spread.", "Tensors have x along a and y in the plane of a and b, and a Born tensor is that of the atom at its site's listed position, with a row for each direction of the field. An element's sites are numbered in the structure's order.", "The structure's stability wasn't tested in HSE06.", "The remaining notes are on the crystal's structure and ground state.", "The gap in r²SCAN is typically 20 to 30% too narrow, by our tests."], "structure": {"cell": {"a": 6.842, "c": 13.266}, "sites": [["Ca", "4e", 0, 0, 0.2997], ["Al", "2a", 0, 0, 0], ["H", "16i", 0.1062, 0.3371, 0.0601], ["S", "4d", 0, 0.5, 0.25], ["Cl", "2b", 0, 0, 0.5], ["O", "8h", 0.0502, 0.2759, 0], ["O", "16i", 0.067, 0.6631, 0.3148], ["F", "4e", 0, 0, 0.1323]], "relaxed_in": "r²SCAN", "starting_structure": "a measured one from the Crystallography Open Database"}, "values": {"electronic_permittivity": 2.3, "refractive_index": 1.52, "principal_refractive_indices": [1.498, 1.498, 1.553], "birefringence": 0.056, "reflectance_below_the_gap": 0.042, "electronic_polarisability_Å3_per_formula_unit": 22.4, "electronic_permittivity_tensor": [[2.24, 0, 0], [0, 2.24, 0], [0, 0, 2.41]], "born_charges_e": [{"site": "Ca", "mean": 2.45, "tensor": [[2.48, 0.12, 0], [-0.12, 2.48, 0], [0, 0, 2.4]]}, {"site": "Al", "mean": 2.96, "tensor": [[3.02, 0, 0], [0, 3.02, 0], [0, 0, 2.85]]}, {"site": "H", "mean": 0.63, "tensor": [[0.42, 0, 0.02], [0.05, 0.47, 0.31], [0.14, 0.28, 1.01]]}, {"site": "S", "mean": 3.59, "tensor": [[3.61, -0.08, 0], [0.08, 3.61, 0], [0, 0, 3.55]]}, {"site": "Cl", "mean": -1.11, "tensor": [[-0.81, -0.02, 0], [0.02, -0.81, 0], [0, 0, -1.71]]}, {"site": "O1", "mean": -1.1, "tensor": [[-0.79, -0.07, 0], [-0.13, -1.2, 0], [0, 0, -1.31]]}, {"site": "O2", "mean": -1.55, "tensor": [[-1.07, -0.22, -0.32], [-0.22, -2.0, -0.51], [-0.3, -0.57, -1.57]]}, {"site": "F", "mean": -1.1, "tensor": [[-0.83, 0.02, 0], [-0.02, -0.83, 0], [0, 0, -1.64]]}]}, "ground_state": {"method": "r²SCAN", "program": "dft", "energy_above_hull_meV_per_atom": 2, "magnetic_order": "none"}, "run_times": {"this_property": ["HSE06 single point (28 atoms, 16 k-points): 18 s on 16 vCPUs (AMD EPYC).", "HSE06 DFPT permittivity and Born charges with their ground state (28 atoms, 16 k-points, further k-points of its own for the field's response): 57 s on 16 vCPUs (AMD EPYC).", "Together these used 20 vCPU-minutes."]}}